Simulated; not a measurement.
{"material": "amorphous SiO₂/largely crystalline HfO₂ with an oxide layer of 75% Tm and 25% In", "family": "dipole layers between amorphous silica and largely crystalline hafnia", "design": {"dopant": "Tm", "codopant": "In", "share": 25}, "added_cations_1e14_per_cm2": {"In": 1.81, "Tm": 5.44}, "method": "Learned potentials made this structure. NEP89 quenched the two films, and PET-MAD relaxed them, and then, with every mass set to 25 u, melted the middle of the stack at 5000 K, held it at 3200 K for 4.5 ps, cooled it to 1400 K in 9 ps and then to 100 K, and relaxed it. r²SCAN in our DFT code at 500 eV (PAW, Γ point, dipole correction) then relaxed it for up to 12 steps, towards 0.12 eV/Å. Atoms tagged 0 stayed where the potentials put them, and those tagged 2 moved as one body. The undoped stacks' and crystalline oxides' values were calculated beforehand in our DFT code, with the same PAW files. A threshold shift is the vacuum step of a blank, which is the same stack with a layer of HfO₂, less this stack's. The learned potential is poor for open 4f shells, so it melted Lu in place of Tm, and only the DFT relaxation tells the two apart. There Tm is trivalent, with its 4f electrons held in the core, so their levels are left out of the gap.", "check_against_measurements": "This method missed its check: for six elements, differences between mean shifts were 0.32 V off, where 0.25 was allowed and predicting no change gives 0.44. That supports a large change's direction, and not its size. The other quantities are unchecked. No measured shift was compared for In. No measured shift was compared for Tm.", "limits": "There is no silicon channel, gate metal or fixed charge, and the layer was put at the interface by hand. The potentials have no explicit long-range electrostatics. PET-MAD's energies favour large dipoles more than r²SCAN's do, so it probably exaggerates differences between layers. The slab's free faces can set its gap. The melt's height is fixed by an assumed volume for each oxide, which the added thickness mostly repeats.", "note": "This is one small glass. Its step scatters from glass to glass by 0.6 to 1.2 V, depending on the layer, so only the mean of many is a prediction. A state's shares are as our DFT code divides it among the atoms, and another division would give other shares.", "caution": "Some of these results are doubtful; see the notes after them.", "zero_of_the_shifts": "The blank only adds HfO₂ to HfO₂, which should shift nothing, yet its vacuum step lies 0.26 ± 0.05 V from that of the stack with no layer, for an unknown cause. So the zero of these shifts is unsure by about that much, and those from the blank were mostly more negative than the measured ones. This layer's mean shift is negative from the blank and positive from the stack with no layer, so the calculation doesn't show which way it moves a threshold.", "threshold_shift_of_all_cells_V": {"mean": -0.171, "standard_error": 0.075, "cells": 128, "mean_from_the_stack_with_no_layer": 0.094}, "r2SCAN": {"vacuum_step_hafnia_less_silica_eV": -0.761, "slab_gap_eV": 3.881, "highest_filled_state_shares": {"O": 0.96, "Si": 0.0, "Hf": 0.04, "Tm": 0.0, "In": 0.0}, "lowest_empty_state_shares": {"O": 0.56, "Si": 0.03, "Hf": 0.16, "Tm": 0.06, "In": 0.19}, "threshold_shift_V": -0.732, "largest_force_left_eV_per_angstrom": 0.669, "dopants": {"In": {"effective_coordination_number": 5.06, "oxygen_bond_angstrom": 2.137, "share_of_its_oxygens_on_Si": 0.18, "share_of_its_oxygens_on_Hf": 0.82}, "Tm": {"effective_coordination_number": 5.33, "oxygen_bond_angstrom": 2.238, "share_of_its_oxygens_on_Si": 0.4, "share_of_its_oxygens_on_Hf": 0.64}}, "Si_O_Si_bridges": 42, "oxygens_on_one_Si": 12, "O_O_bonds": 0}, "HSE06_on_that_structure": {"vacuum_step_hafnia_less_silica_eV": -0.862, "slab_gap_eV": 4.983}, "structure_from_the_learned_potentials": {"cell_angstrom": [10.5, 10.5, 29.0], "elements": "O Si Si O O Si Si O O Si O O Si O O O O O Si O O O O O O O O O Si O O Si O O O Si Si O O O Si O O O Si O O Si O O Si Si Si O Si O O O O Si O O Si Si Si O Si Si O O O O Hf Hf O Hf Hf O O O Hf Hf O O O O O O O O O O Hf O O O Hf Hf Hf O O O O O O Hf O Hf O O O O O O O O O Hf Hf Hf O O O Hf O O O Hf O O Hf Hf Hf O O Hf O O Hf O O Hf O Hf Tm O O O O O O In O O Tm O Tm In Tm O Tm O O Tm", "tags": "10001011111010010011000010101010111011110000100001011100011010100010011012111211221212221212222112122111222112121122222121111112121121222211112211111111111111111111", "positions_angstrom": [[10.185, 0.066, 10.043], [2.773, 7.508, 6.184], [5.548, 6.995, 6.988], [3.584, 1.217, 7.929], [1.099, 0.232, 12.137], [3.217, 6.475, 8.694], [9.804, 5.484, 10.676], [0.98, 3.537, 12.557], [2.872, 0.643, 10.346], [4.307, 5.417, 14.506], [8.095, 2.426, 9.576], [2.497, 7.604, 7.784], [2.335, 8.93, 13.709], [8.548, 8.969, 6.026], [0.393, 4.509, 6.763], [9.289, 8.954, 11.967], [6.854, 7.806, 7.5], [10.115, 5.268, 9.126], [4.166, 0.826, 9.388], [5.332, 6.694, 14.756], [9.142, 8.653, 8.596], [6.147, 5.694, 6.227], [2.276, 0.732, 5.797], [8.913, 0.657, 7.563], [0.742, 5.933, 11.3], [10.33, 0.14, 5.419], [3.697, 5.261, 13.024], [8.212, 4.478, 7.47], [10.066, 10.386, 11.666], [4.796, 1.503, 5.647], [9.117, 4.121, 11.268], [2.027, 4.667, 6.716], [2.948, 6.833, 10.264], [7.456, 2.653, 12.431], [5.0, 9.955, 9.715], [0.05, 9.358, 9.017], [5.213, 3.632, 9.641], [0.846, 8.301, 9.981], [6.777, 8.313, 10.922], [7.416, 7.343, 13.186], [6.69, 4.342, 6.927], [7.545, 0.778, 5.303], [4.416, 7.71, 6.032], [2.776, 3.269, 6.307], [6.343, 9.87, 10.658], [5.593, 3.934, 8.07], [2.401, 5.958, 5.749], [9.656, 5.201, 7.578], [9.346, 6.672, 6.967], [6.201, 10.376, 12.205], [8.824, 0.057, 6.031], [2.664, 0.625, 11.954], [8.091, 7.831, 11.801], [1.827, 7.936, 12.49], [1.202, 10.078, 6.124], [2.55, 5.073, 8.205], [4.798, 6.534, 8.348], [8.728, 6.626, 10.949], [3.809, 4.121, 10.256], [6.364, 1.635, 6.06], [6.464, 4.192, 10.531], [6.475, 1.238, 7.642], [7.718, 3.255, 10.956], [3.366, 1.736, 6.414], [7.773, 1.135, 8.626], [0.888, 9.844, 7.715], [1.589, 7.318, 11.025], [8.456, 7.984, 7.292], [6.737, 3.186, 5.815], [3.075, 5.343, 15.562], [7.493, 0.022, 9.757], [1.851, 8.677, 5.531], [4.508, 3.942, 19.514], [4.691, 2.322, 23.271], [3.59, 2.334, 16.349], [8.227, 4.685, 19.061], [1.24, 9.384, 18.986], [2.94, 1.174, 23.695], [8.397, 2.75, 18.386], [6.368, 9.713, 14.863], [2.938, 10.24, 22.168], [6.444, 10.238, 22.166], [3.003, 9.384, 17.607], [4.691, 3.575, 21.69], [9.192, 0.914, 12.527], [6.443, 8.866, 23.636], [9.941, 8.864, 23.648], [8.202, 8.827, 21.685], [0.334, 8.71, 17.085], [2.939, 6.426, 23.697], [6.502, 9.701, 19.998], [4.691, 0.851, 21.88], [9.938, 4.985, 22.172], [8.19, 6.103, 21.877], [6.442, 1.173, 23.694], [5.218, 10.388, 17.892], [8.394, 8.859, 19.639], [4.69, 7.573, 23.268], [1.292, 6.168, 19.656], [1.183, 8.827, 21.685], [8.193, 3.577, 21.688], [9.954, 10.082, 19.984], [8.825, 4.223, 14.579], [1.313, 0.655, 17.818], [1.19, 0.854, 21.879], [2.938, 4.986, 22.175], [4.69, 6.1, 21.882], [9.6, 7.063, 17.369], [6.387, 4.766, 19.941], [6.442, 3.615, 23.642], [7.144, 4.546, 16.829], [8.193, 0.854, 21.876], [8.172, 7.387, 16.018], [5.35, 2.354, 18.515], [1.19, 3.576, 21.692], [2.937, 8.866, 23.636], [6.441, 6.425, 23.695], [8.193, 2.321, 23.27], [6.441, 4.987, 22.172], [2.778, 3.877, 11.986], [4.692, 8.825, 21.685], [6.939, 1.929, 16.083], [8.052, 7.05, 18.718], [3.362, 1.03, 17.952], [3.042, 10.389, 19.9], [9.977, 5.089, 20.021], [10.418, 7.68, 19.299], [8.192, 7.573, 23.268], [2.596, 7.766, 19.412], [9.936, 3.613, 23.646], [9.006, 3.236, 16.367], [2.292, 3.922, 17.018], [1.187, 7.574, 23.269], [2.959, 5.117, 20.113], [9.938, 6.421, 23.697], [9.941, 10.235, 22.17], [9.941, 1.17, 23.697], [1.188, 6.102, 21.881], [4.493, 8.974, 19.314], [1.223, 9.707, 14.529], [5.042, 7.676, 17.85], [5.53, 3.339, 16.526], [2.941, 3.616, 23.647], [1.19, 2.32, 23.274], [7.345, 0.967, 13.889], [5.169, 2.01, 9.872], [1.584, 5.836, 17.687], [2.768, 2.868, 18.741], [3.246, 2.031, 12.483], [3.401, 9.914, 12.825], [4.387, 4.684, 17.666], [7.008, 1.089, 18.235], [9.473, 5.092, 17.384], [9.316, 1.518, 15.098], [5.406, 8.576, 13.466], [3.379, 8.196, 14.696], [3.168, 7.352, 16.835], [9.72, 2.876, 13.227], [0.266, 0.125, 16.071], [8.096, 9.828, 17.81], [6.569, 8.728, 16.729], [5.423, 4.222, 14.712], [0.565, 3.151, 16.447], [7.35, 5.767, 14.871]]}, "structure_after_r2SCAN": {"cell_angstrom": [10.5, 10.5, 29.0], "elements": "O Si Si O O Si Si O O Si O O Si O O O O O Si O O O O O O O O O Si O O Si O O O Si Si O O O Si O O O Si O O Si O O Si Si Si O Si O O O O Si O O Si Si Si O Si Si O O O O Hf Hf O Hf Hf O O O Hf Hf O O O O O O O O O O Hf O O O Hf Hf Hf O O O O O O Hf O Hf O O O O O O O O O Hf Hf Hf O O O Hf O O O Hf O O Hf Hf Hf O O Hf O O Hf O O Hf O Hf Tm O O O O O O In O O Tm O Tm In Tm O Tm O O Tm", "tags": "10001011111010010011000010101010111011110000100001011100011010100010011012111211221212221212222112122111222112121122222121111112121121222211112211111111111111111111", "positions_angstrom": [[10.227, 0.108, 9.984], [2.773, 7.508, 6.184], [5.548, 6.995, 6.988], [3.584, 1.217, 7.929], [1.103, 0.297, 12.118], [3.217, 6.475, 8.694], [9.793, 5.476, 10.669], [1.097, 3.499, 12.148], [2.912, 0.709, 10.376], [4.421, 5.452, 14.234], [8.103, 2.442, 9.542], [2.497, 7.604, 7.784], [2.32, 8.927, 13.682], [8.548, 8.969, 6.026], [0.393, 4.509, 6.763], [9.275, 8.985, 11.867], [6.854, 7.806, 7.5], [10.115, 5.268, 9.126], [4.177, 0.846, 9.381], [5.406, 6.693, 14.737], [9.142, 8.653, 8.596], [6.147, 5.694, 6.227], [2.276, 0.732, 5.797], [8.913, 0.657, 7.563], [0.672, 5.992, 11.33], [10.33, 0.14, 5.419], [3.767, 5.481, 12.769], [8.212, 4.478, 7.47], [10.093, 10.408, 11.592], [4.796, 1.503, 5.647], [9.105, 4.115, 11.261], [2.027, 4.667, 6.716], [2.92, 6.81, 10.256], [7.36, 2.632, 12.36], [4.982, 9.947, 9.619], [0.05, 9.358, 9.017], [5.256, 3.621, 9.625], [0.852, 8.313, 9.969], [6.803, 8.293, 10.688], [7.344, 7.419, 13.002], [6.69, 4.342, 6.927], [7.545, 0.778, 5.303], [4.416, 7.71, 6.032], [2.776, 3.269, 6.307], [6.317, 9.836, 10.56], [5.593, 3.934, 8.07], [2.401, 5.958, 5.749], [9.656, 5.201, 7.578], [9.346, 6.672, 6.967], [6.168, 10.298, 12.11], [8.824, 0.057, 6.031], [2.687, 0.664, 11.978], [8.071, 7.871, 11.635], [1.802, 7.963, 12.46], [1.202, 10.078, 6.124], [2.55, 5.073, 8.205], [4.798, 6.534, 8.348], [8.694, 6.608, 10.873], [3.832, 4.093, 10.187], [6.364, 1.635, 6.06], [6.489, 4.231, 10.49], [6.475, 1.238, 7.642], [7.711, 3.25, 10.933], [3.366, 1.736, 6.414], [7.773, 1.135, 8.626], [0.888, 9.844, 7.715], [1.57, 7.316, 11.016], [8.456, 7.984, 7.292], [6.737, 3.186, 5.815], [3.186, 5.257, 15.266], [7.499, 0.036, 9.746], [1.851, 8.677, 5.531], [4.912, 4.064, 19.124], [5.185, 2.531, 22.908], [3.755, 2.398, 16.021], [8.734, 4.258, 19.143], [1.654, 9.384, 18.755], [3.434, 1.383, 23.333], [8.682, 2.581, 18.089], [6.584, 9.636, 14.754], [3.432, 10.449, 21.805], [6.937, 10.447, 21.804], [3.325, 9.306, 17.355], [5.185, 3.784, 21.327], [9.191, 0.979, 12.347], [6.937, 9.074, 23.274], [10.435, 9.073, 23.285], [8.696, 9.036, 21.322], [0.508, 8.714, 17.021], [3.433, 6.635, 23.334], [7.037, 10.026, 19.601], [5.185, 1.06, 21.518], [10.432, 5.194, 21.81], [8.684, 6.312, 21.514], [6.936, 1.382, 23.332], [5.44, 10.452, 17.597], [8.911, 9.162, 19.246], [5.184, 7.782, 22.905], [1.701, 6.256, 19.358], [1.677, 9.036, 21.322], [8.687, 3.786, 21.325], [10.469, 10.317, 19.633], [9.159, 4.326, 14.278], [1.644, 0.651, 17.51], [1.684, 1.063, 21.516], [3.431, 5.195, 21.812], [5.183, 6.309, 21.519], [9.943, 6.964, 17.123], [6.885, 4.809, 19.586], [6.936, 3.824, 23.28], [7.346, 4.496, 16.217], [8.687, 1.063, 21.513], [8.628, 7.2, 15.633], [5.647, 2.481, 18.109], [1.684, 3.785, 21.329], [3.43, 9.075, 23.273], [6.934, 6.634, 23.332], [8.687, 2.53, 22.907], [6.934, 5.196, 21.809], [2.949, 3.86, 11.935], [5.186, 9.034, 21.322], [7.005, 1.904, 15.725], [8.38, 7.558, 18.197], [3.618, 1.076, 17.639], [3.425, 10.506, 19.586], [10.496, 5.096, 19.749], [10.781, 7.716, 19.215], [8.686, 7.782, 22.905], [3.036, 7.808, 19.199], [10.43, 3.822, 23.283], [9.144, 3.35, 16.084], [2.468, 3.927, 16.741], [1.681, 7.783, 22.906], [3.419, 5.248, 19.757], [10.431, 6.63, 23.334], [10.435, 10.444, 21.807], [10.434, 1.379, 23.334], [1.682, 6.31, 21.518], [4.842, 9.047, 18.99], [1.183, 9.675, 14.485], [5.495, 7.717, 17.644], [5.691, 3.368, 16.104], [3.434, 3.824, 23.284], [1.684, 2.529, 22.911], [7.418, 0.947, 13.744], [5.214, 2.002, 9.865], [1.754, 5.918, 17.372], [3.096, 2.948, 18.453], [3.328, 2.025, 12.567], [3.389, 9.926, 12.821], [4.665, 4.845, 17.301], [7.197, 1.076, 17.864], [9.522, 5.0, 17.404], [9.455, 1.602, 14.886], [5.407, 8.617, 13.442], [3.417, 8.17, 14.59], [3.658, 7.216, 16.605], [9.965, 2.814, 13.083], [0.199, 0.122, 16.061], [8.577, 10.085, 17.293], [7.132, 8.557, 16.524], [5.51, 4.232, 14.264], [0.716, 3.268, 16.204], [7.54, 5.719, 14.451]]}, "notes_on_the_results": {"known_limit": "Where our DFT code holds a lanthanide's 4f shell in the core, it uses pslibrary's PAW files with an added f projector. That projector was set by agreement with VASP, so a repeat in VASP isn't wholly independent. "}, "run_times": ["melt and quench of 2 cells with the learned potential PET-MAD, 64 runs (164 atoms): 2,062 to 6,628 s each on 4 vCPUs (AMD EPYC, Intel Xeon).", "r²SCAN relaxation in our DFT code, 128 runs (164 atoms): 166 to 1,168 s each on 16 vCPUs (AMD EPYC, Intel Xeon).", "HSE06 single point in our DFT code, 4 runs (164 atoms): 522 to 1,091 s each on 16 vCPUs (AMD EPYC, Intel Xeon)."]}